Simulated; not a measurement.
{"formula": "Y2PtGe3", "space_group": "Fmmm", "property": "electric field gradients and quadrupole couplings", "method": {"name": "r²SCAN", "program": "dft", "known_error": "These runs use's own PAW data, which differ from the ground state's."}, "notes": ["The gradients are for atoms at rest. Vzz is the tensor's principal value of largest size. A coupling is the size of eQVzz/h, for the isotope's tabulated quadrupole moment Q (Stone, IAEA, INDC(NDS)-0833, 2021). A site's number counts its element's sites in the structure's order.", "Spin–orbit coupling is left out, which can move the gradients at and beside Pt. In our tests it moved some heavy elements' by next to nothing, and Bi's in Bi₂Se₃ by over half.", "We haven't compared a gradient at Pt with measurement, so the known error doesn't cover it."], "caution": "Some of these results are doubtful; see the notes after them.", "values": {"sites": {"Y1": {"Vzz_1e21_V_per_m2": 3.02, "asymmetry": 0.27}, "Y2": {"Vzz_1e21_V_per_m2": -2.75, "asymmetry": 0.41}, "Pt": {"Vzz_1e21_V_per_m2": 9.09, "asymmetry": 0.03, "Vzz_axis": "along b"}, "Ge1": {"Vzz_1e21_V_per_m2": 7.21, "asymmetry": 0.24, "isotope": "73Ge", "quadrupole_coupling_size_MHz": 34.2, "highest_NQR_line_MHz": 5.67}, "Ge2": {"Vzz_1e21_V_per_m2": 6.91, "asymmetry": 0.15, "isotope": "73Ge", "quadrupole_coupling_size_MHz": 32.8, "highest_NQR_line_MHz": 5.45}}}, "structure": {"cell": {"a": 8.345, "b": 8.22, "c": 14.481}, "sites": [["Y", "8f", 0.25, 0.25, 0.25], ["Y", "8h", 0, 0.2514, 0], ["Pt", "8i", 0, 0, 0.1673], ["Ge", "8i", 0, 0, 0.3331], ["Ge", "16n", 0.2482, 0, 0.0837]], "relaxed_in": "r²SCAN", "starting_structure": "a guess, made by putting other elements into a known structure and scaling its cell"}, "ground_state": {"method": "r²SCAN", "program": "dft", "energy_above_hull_meV_per_atom": 4, "magnetic_order": "none"}, "notes_on_the_results": {"notes": ["By Löwdin's projections in the DFT code, Pt's d orbitals hold 9.03 electrons, and dxy + dx²−y² − (dxz + dyz)/2 − dz² is −0.16, with z along the axis of Vzz. These counts move charge from anions to cations, so they compare only between sites with like neighbours, and to about 0.03 electron. A positive imbalance makes Vzz more positive, but uneven p orbitals, which aren't counted, often outweigh it.", "The gradient at Pt is what is left of large parts that cancel.", "At Y1, Y2, Ge1 and Ge2, a coarser mesh of k-points may change the gradient by up to a quarter, or by 0.04 × 10²¹ V/m² where it is small."]}, "run_times": {"this_property": ["r²SCAN single point with electric field gradients (12 atoms, 864 k-points): 2.0 min on 4 vCPUs (Intel Xeon).", "r²SCAN single point with electric field gradients on a coarser k-mesh as a check (12 atoms, 360 k-points): 82 s on 4 vCPUs (Intel Xeon).", "r²SCAN single point (12 atoms, 360 k-points): 9 s on 16 vCPUs (AMD EPYC).", "Together these used 16 vCPU-minutes."]}}